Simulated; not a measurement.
{"formula": "MgAl2I8", "space_group": "C2/m", "property": "band gap", "method": {"name": "HSE06, without phonons or spin–orbit coupling, but for the values that name the coupling", "program": "dft", "known_error": "In our tests on 150 semiconductors to which it gave 1 to 4 eV, HSE06 missed the measured gap by 0.3 eV on average, and was up to about 1 eV too narrow in ionic ones."}, "notes": ["HSE06's band edges were sought on its k-mesh, at points where the ground state's bands lie at or near their edges, and where its own levels pointed to a narrower gap. So a place that symmetry doesn't fix is usually taken from those bands, and is only rough.", "The change that spin–orbit coupling makes to the gap is from HSE06 made self-consistent with it.", "In our tests on 16 gaps under 4 eV, HSE06 with the coupling was 0.2 eV narrower than measured on average, and it can be 1 eV narrower in an ionic crystal.", "Coordinates of k are in the reciprocal axes of the conventional cell."], "caution": "The crystal's structure or ground state is in some doubt; see the notes after the results.", "values": {"band_gap_eV": 3.74, "gap_type": "indirect", "valence_top_at": "near k = (0.44, 0, 0.08)", "conduction_bottom_at": "near k = (0.02, 0, 0.42)", "least_direct_gap_eV": 3.81, "least_direct_gap_at": "near k = (0.02, 0, 0.42)", "band_gap_with_spin_orbit_eV": 3.47, "least_direct_gap_with_spin_orbit_eV": 3.56}, "structure": {"cell": {"a": 14.535, "b": 8.722, "c": 6.847, "beta": 91.97}, "sites": [["Mg", "2a", 0, 0, 0], ["Al", "4i", 0.1741, 0, 0.6216], ["I", "4i", 0.1739, 0, 0.2482], ["I", "4i", 0.3391, 0, 0.7378], ["I", "8j", 0.0843, 0.2297, 0.7571]], "relaxed_in": "r²SCAN+rVV10", "starting_structure": "a calculated one from the Alexandria database"}, "ground_state": {"method": "r²SCAN+rVV10", "program": "dft", "energy_above_hull_meV_per_atom": 7, "band_gap_eV": 3.23, "band_gap_with_spin_orbit_eV": 3.01, "magnetic_order": "none"}, "notes_on_the_results": {"notes": ["The remaining notes are on the crystal's structure and ground state.", "The crystal's relaxation moved far from the starting structure.", "The crystal lies 7 meV per atom above another structure of this formula, one built by analogy with a form of MgAl₂Cl₈, in space group C2/c."]}, "run_times": {"this_property": ["HSE06 single point with band energies, 2 runs (11 atoms): 20 s (9 k-points, bands at 2 k-points) and 33 s (18 k-points, bands at 7 k-points) on 16 vCPUs (Intel Xeon).", "HSE06+SOC single point with band energies (11 atoms, 9 k-points, bands at 2 k-points): 87 s on 32 vCPUs (Intel Xeon).", "Together these used 61 vCPU-minutes."]}}